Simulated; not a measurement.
{"formula": "BaTa2O6", "space_group": "P-31m", "property": "effective masses", "method": {"name": "r²SCAN without spin–orbit coupling or phonons, as the bare bands' conductivity masses, averaged over each edge's carriers at 300 K", "program": "The DFT code and BoltzTraP2 26.3.1"}, "notes": ["A carrier's mass is the harmonic mean over directions.", "The distance to the next band is the least at one k-point, among the states within 0.1 eV of the edge.", "Spin–orbit coupling on its heavy atoms can change the masses markedly.", "The remaining notes are on the crystal's structure and ground state.", "In a wide-gap oxide of Ti, V, Nb, Ta, Mo or W, the gap in r²SCAN is typically 0 to 15% below the measured edge of absorption, by our tests."], "caution": "Some of these results are doubtful; see the notes after them.", "structure": {"cell": {"a": 5.351, "c": 5.679}, "sites": [["Ba", "1a", 0, 0, 0], ["Ta", "2d", "1/3", "2/3", 0.5], ["O", "6k", 0.3953, 0, 0.303]], "relaxed_in": "r²SCAN", "starting_structure": "a calculated one from the Alexandria database"}, "values": {"electron_mass_mₑ": 5.3, "electron_masses_by_direction_mₑ": {"in the ab plane": 4.2, "along c": 11}, "electron_density_of_states_mass_mₑ": 20, "effective_density_of_conduction_states_at_300_K_per_cm3": 2.3e+21, "conduction_bottom_at": "M", "distance_to_the_next_conduction_band_eV": 0.0, "hole_mass_mₑ": 1.3, "hole_masses_by_direction_mₑ": {"in the ab plane": 1.2, "along c": 1.4}, "hole_density_of_states_mass_mₑ": 1.2, "effective_density_of_valence_states_at_300_K_per_cm3": 3.3e+19, "valence_top_at": "Γ", "distance_to_the_next_valence_band_eV": 0.31}, "ground_state": {"method": "r²SCAN", "program": "dft", "energy_above_hull_meV_per_atom": 17, "magnetic_order": "none"}, "notes_on_the_results": {"notes": ["A check of the slopes at some points suggests that the interpolation makes the electrons about 8% too heavy.", "The remaining notes are on the crystal's structure and ground state.", "The crystal lies 17 meV per atom above another structure of this formula, one built by analogy with a form of BaNb₂O₆, in space group Pbam."], "on_the_method": {"known_error": "We have no test on bands as narrow as its electrons', whose masses depend strongly on the functional, and whose real carriers often hop as small polarons, while in our tests the holes' masses of nine semiconductors were 13% off HSE06's."}}, "run_times": {"this_property": ["r²SCAN single point with band energies, 3 runs (9 atoms, 81 k-points): from 6 s (bands at 1 k-point) to 12 s (bands at 92 k-points) on 4 vCPUs (AMD EPYC), summing to 28 s.", "r²SCAN single point with band energies, 3 runs (9 atoms, 81 k-points): from 9 s to 12 s (both of those: bands at 320 k-points) on 16 vCPUs (AMD EPYC), summing to 33 s.", "BoltzTraP2, band interpolation and Boltzmann transport (9 atoms, 6 bands, 404 irreducible k-points): 8 s on 4 vCPUs (Intel Xeon).", "Together these used 11 vCPU-minutes."]}}